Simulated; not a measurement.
{"formula": "C14H12BrNO", "space_group": "P-1", "property": "effective masses", "method": {"name": "r²SCAN+rVV10 without spin–orbit coupling or phonons, as the bare bands' conductivity masses, averaged over each edge's carriers at 300 K", "program": "The DFT code and BoltzTraP2 26.3.1"}, "notes": ["A carrier's mass is the harmonic mean over directions.", "The distance to the next band is the least at one k-point, among the states within 0.1 eV of the edge.", "A density-of-states mass gives the effective density of states at 300 K, and can lie under the conductivity mass where a band isn't parabolic.", "Values are capped at 50 mₑ. A heavier mass is only rough, and the interpolation's noise can make it far too light.", "Coordinates of k are in the reciprocal axes of the conventional cell.", "The remaining notes are on the crystal's structure and ground state.", "In a crystal of molecules, the gap in r²SCAN+rVV10 was typically 35 to 45% narrower than by G₀W₀ in our tests."], "structure": {"cell": {"a": 5.601, "b": 7.244, "c": 14.146, "alpha": 99.37, "beta": 91.84, "gamma": 95.56}, "sites": [["C", "2i", 0.0021, 0.266, 0.0785], ["C", "2i", 0.0292, 0.7936, 0.3028], ["C", "2i", 0.0302, 0.7164, 0.7493], ["C", "2i", 0.0549, 0.2581, 0.9061], ["C", "2i", 0.0764, 0.8104, 0.4008], ["C", "2i", 0.101, 0.3171, 0.1731], ["C", "2i", 0.0999, 0.2511, 0.5409], ["C", "2i", 0.1963, 0.2848, 0.7379], ["C", "2i", 0.2357, 0.8195, 0.9351], ["C", "2i", 0.2533, 0.3099, 0.8422], ["C", "2i", 0.2636, 0.8032, 0.7647], ["C", "2i", 0.3248, 0.3283, 0.581], ["C", "2i", 0.3664, 0.855, 0.8568], ["C", "2i", 0.3727, 0.3443, 0.6788], ["H", "2i", -0.002, 0.1067, 0.8843], ["H", "2i", 0.0486, 0.3277, 0.3226], ["H", "2i", 0.1015, 0.6681, 0.1083], ["H", "2i", 0.0607, 0.2365, 0.4644], ["H", "2i", 0.169, 0.842, 0.2588], ["H", "2i", 0.2509, 0.8717, 0.4323], ["H", "2i", 0.2827, 0.3858, 0.1841], ["H", "2i", 0.306, 0.3692, 0.0179], ["H", "2i", 0.321, 0.8562, 1.0064], ["H", "2i", 0.4632, 0.375, 0.5359], ["H", "2i", 0.4526, 0.5968, 0.2894], ["H", "2i", 0.4506, 0.0795, 0.132], ["O", "2i", 0.4538, 0.3717, 0.8772], ["N", "2i", 0.139, 0.3009, 0.0042], ["Br", "2i", 0.4435, 0.8462, 0.657]], "relaxed_in": "r²SCAN+rVV10", "starting_structure": "a measured one from the Crystallography Open Database"}, "values": {"electron_mass_mₑ": 4.7, "electron_masses_by_direction_mₑ": {"at 2° from a": 2.1, "at 3° from [01−1]": 6.7, "at 22° from the normal to the ac plane": 47}, "electron_density_of_states_mass_mₑ": 6.1, "effective_density_of_conduction_states_at_300_K_per_cm3": 3.8e+20, "conduction_bottom_at": "zone-boundary point k = (0.5, −0.5, 0.5)", "distance_to_the_next_conduction_band_eV": 0.0, "hole_mass_mₑ": 20, "hole_masses_by_direction_mₑ": {"along a": 7.3, "at 25° from b": "over 50", "at 8° from [011]": "over 50"}, "hole_density_of_states_mass_mₑ": 12, "effective_density_of_valence_states_at_300_K_per_cm3": 1.1e+21, "valence_top_at": "zone-boundary point k = (0.5, −0.5, 0)", "distance_to_the_next_valence_band_eV": 0.05}, "ground_state": {"method": "r²SCAN+rVV10", "program": "dft", "energy_above_hull_meV_per_atom": 232, "magnetic_order": "none"}, "notes_on_the_results": {"notes": ["The valence band comes within 0.02 eV of its top at the zone-boundary point k = (0.5, −0.5, 0.5) too.", "Holes, whose edge lies at the zone-boundary point k = (0.5, −0.5, 0): 7.28 mₑ along a, 150 at 25° from b and 380 at 8° from [011], with a harmonic mean of 20.4. Their band comes within 0.02 eV of that edge at the zone-boundary point k = (0.5, −0.5, 0.5), where the gap counts as direct. Their density-of-states mass, with all bands and valleys, is 12.1 mₑ. At the edge's own wavevector, the next band lies 0.09 eV lower. Among the states within 0.1 eV of the edge, that vertical distance falls to about 0.05 eV.", "The remaining notes are on the crystal's structure and ground state.", "Its volume ends 7% smaller than in the measured structure from which it began. The calculation leaves out thermal and zero-point expansion."], "on_the_method": {"known_error": "We have no test on crystals of molecules or on bands as narrow as its electrons' and holes', whose masses depend strongly on the functional, and whose real carriers often hop as small polarons."}}, "run_times": {"this_property": ["r²SCAN+rVV10 single point with band energies, 6 runs (58 atoms, 24 k-points): from 9 s (bands at 1 k-point) to 56 s (bands at 320 k-points) on 16 vCPUs (AMD EPYC), summing to 3.0 min.", "BoltzTraP2, band interpolation and Boltzmann transport (58 atoms, 4 bands, 226 irreducible k-points): 4 s on 4 vCPUs (AMD EPYC).", "Together these used 47 vCPU-minutes."]}}